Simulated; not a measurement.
{"formula": "SnP4O12", "space_group": "Pbcn", "property": "surface energy and band edges", "of": {"face": "(0 1 0)", "termination": "2 O, with P2O2 (out of SnP2O4) at 0.82 Å, SnO2 (out of SnP2O4) at 2.21 Å, 2 O at 2.34 Å, 2 O at 2.52 Å and P2O2 at 3.14 Å beneath it as cut"}, "method": {"name": "r²SCAN on a slab", "program": "dft"}, "notes": ["The cut isn't flat, but goes round some atoms.", "The cut breaks 3.3 P–O (1.63 Å) bonds per nm², for the two new faces together.", "The slab is bare and stoichiometric. A learned potential (PET-OMat) chose its cut and starting positions, from which r²SCAN relaxed it.", "The values leave out spin–orbit coupling.", "The remaining notes are on the crystal's structure and ground state.", "The gap in r²SCAN is typically 20 to 30% too narrow, by our tests."], "caution": "Some of these results are doubtful; see the notes after them.", "values": {"surface_energy_J_per_m2": null, "ionisation_energy_eV": null, "electron_affinity_eV": null}, "structure": {"cell": {"a": 13.205, "b": 7.893, "c": 9.172}, "sites": [["Sn", "4c", 0, 0.1621, 0.25], ["P", "8d", 0.1498, 0.3339, 0.0028], ["P", "8d", 0.1475, 0.0422, 0.5178], ["O", "8d", 0.0675, 0.0328, 0.6346], ["O", "8d", 0.0708, 0.3295, 0.1224], ["O", "8d", 0.1201, 0.1521, 0.3895], ["O", "8d", 0.1353, 0.436, 0.8732], ["O", "8d", 0.1749, 0.1391, 0.9602], ["O", "8d", 0.2462, 0.1164, 0.5886]], "relaxed_in": "r²SCAN", "starting_structure": "a calculated one from the Materials Project", "slab": {"atoms": 136, "thickness_A": 15.8, "surface_cell": {"a": 9.17, "b": 13.2, "gamma": 90.0}}}, "ground_state": {"method": "r²SCAN", "program": "dft", "energy_above_hull_meV_per_atom": 19, "magnetic_order": "none"}, "notes_on_the_results": {"notes": ["More than 3.5 Å below the face, neighbouring atoms move 1.2 Å against each other as the slab relaxes, so it may no longer be a piece of this crystal. So its figures are unreliable, and none is given as a value."], "on_the_method": {"known_error": "None applies, since it gives no value."}}, "run_times": {"this_property": ["The learned potential PET-OMat, first guess at the structure, which DFT may not use (68 atoms): 24 s on 4 vCPUs (AMD EPYC).", "The learned potential PET-OMat, screening and relaxations of candidate slabs, 6 runs: from 8 s (at most 128 atoms) to 16 min (at most 200 atoms, 7 faces) on 16 vCPUs, summing to 31 min.", "r²SCAN relaxation in a fixed cell (136 atoms, 6 k-points, cell with vacuum, 9 steps): 10 s on one H100 GPU.", "r²SCAN relaxation in a fixed cell, 5 runs (cell with vacuum): from 1.9 min (136 atoms, 4 k-points, 11 steps) to 11 min (204 atoms, 4 k-points, 29 steps) on 16 vCPUs (Intel Xeon), summing to 24 min.", "r²SCAN single point, 4 runs: from 22 s (68 atoms, 18 k-points) to 1.9 min (136 atoms, 6 k-points, cell with vacuum) on 4 vCPUs, summing to 4.6 min.", "r²SCAN single point, 7 runs (cell with vacuum): from 25 s (136 atoms, 2 k-points) to 2.2 min (204 atoms, 6 k-points) on 16 vCPUs (Intel Xeon), summing to 8.2 min.", "r²SCAN single point with band energies, 3 runs: from 10 s (68 atoms, 8 k-points, bands at 1 k-point) to 5.8 min (204 atoms, 6 k-points, bands at 12 k-points, cell with vacuum) on 16 vCPUs (Intel Xeon), summing to 12 min.", "HSE06 single point (68 atoms, 8 k-points): 42 s on 32 vCPUs (Intel Xeon).", "HSE06 single point, 2 runs (136 atoms, 2 k-points, cell with vacuum): 2.4 to 3.8 min each on 16 vCPUs (Intel Xeon).", "Together these used 22 vCPU-hours and 10 s of an H100.", "These runs were for 4 cuts of its faces together."]}}